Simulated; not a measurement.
{"formula": "Sr2SnBiP", "space_group": "P2_1/m", "property": "electronic permittivity and Born charges", "method": {"name": "HSE06 perturbation theory, with the ions held, on the structure from r²SCAN+rVV10", "program": "dft", "known_error": "In our tests of HSE06 on 19 crystals without moments, the electronic permittivity was typically 2% from the measured one, and at worst 35% too low."}, "notes": ["The indices and the reflectance, at normal incidence, hold well below the gap and above the vibrations, and the polarisability is by Clausius and Mossotti's relation. A single permittivity is a mean over directions, and the single index and the reflectance follow from the mean electronic permittivity. The principal indices are listed lowest first, and the birefringence is their spread.", "Tensors have x along a and y in the plane of a and b, and a Born tensor is that of the atom at its site's listed position, with a row for each direction of the field. An element's sites are numbered in the structure's order.", "The structure's stability wasn't tested in HSE06.", "The remaining notes are on the crystal's structure and ground state.", "The ground state's two gaps alone don't show whether spin–orbit coupling has inverted the bands.", "Without spin–orbit coupling, the gap in r²SCAN+rVV10 of a compound of Pb, Bi or Po can be far wider than the real one, as it is in PbTe and Bi₂Te₃.", "With spin–orbit coupling a gap in r²SCAN+rVV10 is usually too narrow, unless the bands are inverted, so it needn't be nearer the real one than the gap without."], "caution": "Some of these results are doubtful; see the notes after them.", "structure": {"cell": {"a": 7.124, "b": 4.492, "c": 10.996, "beta": 105.62}, "sites": [["Sr", "2e", 0.1285, 0.25, 0.3648], ["Sr", "2e", 0.7746, 0.25, 0.0107], ["Sn", "2e", 0.3424, 0.25, 0.7804], ["Bi", "2e", 0.6381, 0.25, 0.3923], ["P", "2e", 0.0013, 0.25, 0.8238]], "relaxed_in": "r²SCAN+rVV10", "starting_structure": "a calculated one from the Alexandria database"}, "values": {"electronic_permittivity": 10.8, "refractive_index": 3.29, "principal_refractive_indices": [2.779, 3.363, 3.664], "birefringence": 0.885, "reflectance_below_the_gap": 0.285, "electronic_polarisability_Å3_per_formula_unit": 31.0, "electronic_permittivity_tensor": [[8.83, 0, -1.66], [0, 13.4, 0], [-1.66, 0, 10.2]], "born_charges_e": [{"site": "Sr1", "mean": 2.17, "tensor": [[2.11, 0, 0.68], [0, 2.31, 0], [0.68, 0, 2.11]]}, {"site": "Sr2", "mean": 2.53, "tensor": [[1.98, 0, -0.97], [0, 2.36, 0], [-0.66, 0, 3.25]]}, {"site": "Sn", "mean": 0.48, "tensor": [[0.84, 0, -0.73], [0, 0.82, 0], [-0.35, 0, -0.22]]}, {"site": "Bi", "mean": -1.91, "tensor": [[-1.25, 0, 0.19], [0, -2.62, 0], [-0.78, 0, -1.87]]}, {"site": "P", "mean": -3.27, "tensor": [[-3.68, 0, 0.83], [0, -2.87, 0], [1.11, 0, -3.27]]}]}, "ground_state": {"method": "r²SCAN+rVV10", "program": "dft", "energy_above_hull_meV_per_atom": 54, "magnetic_order": "none"}, "notes_on_the_results": {"notes": ["Where the gap without exact exchange is narrow or closed, as it is here, HSE06's electronic permittivity can be far off.", "Spin–orbit coupling may invert the bands, and these values, which leave it out, could then be far off."]}, "run_times": {"this_property": ["HSE06 single point (10 atoms, 24 k-points): 18 s on 16 vCPUs (Intel Xeon).", "HSE06 DFPT permittivity and Born charges with their ground state (10 atoms, 24 k-points, 1,024-point k-mesh for the field's response in a reduced basis, 2,200-point k-mesh for the sum of the electric susceptibility, 12-point k-mesh for the exact exchange in that response): 46 min on 32 vCPUs (Intel Xeon).", "Together these used 25 vCPU-hours."]}}